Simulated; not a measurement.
{"formula": "RhIrPt", "space_group": "P3m1", "property": "band gap", "method": {"name": "HSE06, without phonons or spin–orbit coupling", "program": "dft", "known_error": "In our tests HSE06 closed several narrow gaps, of up to 0.3 eV, and an optical one of 0.75 eV. A zero can also be false where the real crystal has a lower symmetry."}, "values": {"band_gap_eV": 0.0, "band_gap_with_spin_orbit_eV": null}, "structure": {"cell": {"a": 2.732, "c": 6.687}, "sites": [["Rh", "1a", 0, 0, 0], ["Ir", "1b", "1/3", "2/3", 0.3185], ["Pt", "1c", "2/3", "1/3", 0.6602]], "relaxed_in": "r²SCAN", "starting_structure": "a calculated one from the Alexandria database"}, "ground_state": {"method": "r²SCAN", "program": "dft", "energy_above_hull_meV_per_atom": 45, "band_gap_eV": 0.0, "band_gap_with_spin_orbit_eV": 0.0, "magnetic_order": "none"}, "notes_on_the_results": {"notes": ["HSE06 with spin–orbit coupling wasn't run, since so plain a metal would have no gap with it either."]}, "run_times": {"this_property": ["HSE06 single point with band energies (3 atoms, 400 k-points, bands at 10 k-points): 25 s on 16 vCPUs (Intel Xeon)."]}}